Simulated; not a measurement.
{"formula": "ZnGe2Cl6", "space_group": "C2/c", "property": "relaxed structure and formation energy", "method": {"name": "r²SCAN+rVV10", "program": "dft", "known_error": "On crystals of molecules or chains in our tests, it missed measured formation enthalpies by 0.07 eV per atom and volumes by 3% on average. Its competing phases and elements may have used any of our builds. Put on one zero, their energies agreed within 0.13 meV per atom in nine of ten, but about one magnetic run in fifty ended in another state."}, "notes": ["A learned potential took the relaxation's first steps, and DFT finished it. No distortion of lower symmetry was looked for, except any that an order of spins or orbitals brings, so the crystal may be unstable against one.", "The hull is built from a list of measured and predicted phases of these elements, in the same method. Most of those were relaxed by a learned potential and then loosely by DFT, which in a few left the potential's cell as it was.", "A label such as Cl1 counts that element's sites, in the structure's order.", "The formation energy is relative to hcp Zn, diamond Ge and Cl₂ molecules.", "Our list of phases has no other structure of this formula, so none was compared.", "The gap of a halide in r²SCAN+rVV10 is typically 25 to 35% too narrow, by our tests."], "structure": {"cell": {"a": 11.85, "b": 16.754, "c": 5.599, "beta": 122.26}, "sites": [["Zn", "4e", 0, 0.1861, 0.25], ["Ge", "8f", 0.1438, 0.4004, 0.1533], ["Cl", "8f", 0.1163, 0.1019, 0.628], ["Cl", "8f", 0.128, 0.2552, 0.1317], ["Cl", "8f", 0.1609, 0.4113, 0.5822]], "relaxed_in": "r²SCAN+rVV10", "before_relaxation": {"source": "a calculated one from the Alexandria database", "space_group": "C2/c", "cell": {"a": 12.074, "b": 17.469, "c": 6.018, "beta": 118.21}, "sites": [["Zn", "4e", 0, 0.1889, 0.25], ["Ge", "8f", 0.1544, 0.3972, 0.1985], ["Cl", "8f", 0.1127, 0.1087, 0.5887], ["Cl", "8f", 0.1311, 0.2573, 0.1453], ["Cl", "8f", 0.1378, 0.4074, 0.5658]]}}, "values": {"formation_energy_eV_per_atom": -1.08, "energy_above_hull_meV_per_atom": 36, "cohesive_energy_eV_per_atom": 3.04, "band_gap_eV": 3.37, "gap_is_direct": false, "least_direct_gap_eV": 3.4, "density_g_per_cm3": 2.99, "volume_Å3_per_atom": 26.11, "magnetic_order": "none", "dimensions_of_bonding": 1, "is_polar": false, "nearest_neighbours_Å": {"Zn–Cl": 2.27, "Ge–Cl": 2.31}, "neighbours": {"Zn": "4 Cl (2 at 2.27 and 2 at 2.29 Å) [ZnCl₄ tetrahedron, angles 102 to 119°]", "Ge": "5 Cl (3 at 2.31 to 2.44 and 2 at 3.12 to 3.20 Å) [GeCl₃ trigonal pyramid; 1 more Cl at 3.32 Å]", "Cl1": "1 Zn at 2.29 Å and 1 Ge at 2.42 Å (Zn–Cl–Ge 116°)", "Cl2": "1 Zn at 2.27 Å and 1 Ge at 2.44 Å (Zn–Cl–Ge 123°)", "Cl3": "3 Ge (1 at 2.31, 1 at 3.12 and 1 at 3.20 Å)"}, "shortest_distances_of_other_pairs_Å": {"Ge–Ge": 3.95}, "lowest_mixture_of_other_formulas": [{"formula": "GeCl4", "space_group": "P2_1/c", "share_of_atoms": 0.556, "formation_energy_eV_per_atom": -1.155, "structure_is_from": "the Materials Project"}, {"formula": "ZnCl2", "space_group": "P4_2/nmc", "share_of_atoms": 0.333, "formation_energy_eV_per_atom": -1.424, "structure_is_from": "the Materials Project"}, {"formula": "Ge", "share_of_atoms": 0.111}], "energy_above_that_mixture_meV_per_atom": 36}, "notes_on_the_results": {"notes": ["Through its 4 Cl, Zn shares corners with 4 Ge. Through its 5 Cl, Ge shares edges with 2 Ge, and corners with 2 Zn and 2 Ge (Ge–Cl–Ge 103°).", "The strongest bonds, judged by their lengths, form chains, and the shortest contact between those is Ge–Cl at 3.20 Å.", "No moments survive from a start with parallel spins.", "The band gap is indirect, from a point near k = (0.64, 0, −0.52) to the zone-boundary point k = (0.5, 0.5, −0.5). At their nearest, the two edges' k-points lie 0.20 Å⁻¹ apart. The least direct gap lies at a point near k = (0.57, 0.17, −0.51). Here k is in the reciprocal axes of the conventional cell."]}, "run_times": {"relaxation_and_ground_state": ["The learned potential PET-MAD, first guess at the structure, which DFT may not use (18 atoms): 10 s on 4 vCPUs (AMD EPYC).", "r²SCAN+rVV10 single point (18 atoms, 24 k-points, spin-polarised): 17 s on 16 vCPUs (Intel Xeon).", "r²SCAN+rVV10 relaxation, 3 runs (18 atoms): from 8 s (24 k-points, 2 steps) to 30 s (24 k-points, 9 steps) on 16 vCPUs (Intel Xeon), summing to 52 s.", "r²SCAN+rVV10 single point with band energies, 3 runs (18 atoms, 24 k-points): from 6 s (bands at 27 k-points) to 11 s (bands at 45 k-points) on 16 vCPUs, summing to 26 s.", "Together these used 26 vCPU-minutes."]}}